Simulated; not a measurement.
{"material": "amorphous SiO₂/largely crystalline HfO₂ with an oxide layer of 75% La and 25% Nb", "family": "dipole layers between amorphous silica and largely crystalline hafnia", "design": {"dopant": "Nb", "codopant": "La", "share": 75}, "added_cations_1e14_per_cm2": {"La": 5.44, "Nb": 1.81}, "method": "Learned potentials made this structure. NEP89 quenched the two films, and PET-MAD relaxed them, and then, with every mass set to 25 u, melted the middle of the stack at 5000 K, held it at 3200 K for 4.5 ps, cooled it to 1400 K in 9 ps and then to 100 K, and relaxed it. r²SCAN at 500 eV (PAW, Γ point, dipole correction) then relaxed it for up to 12 steps, towards 0.12 eV/Å. Atoms tagged 0 stayed where the potentials put them, and those tagged 2 moved as one body. The undoped stacks' and crystalline oxides' values were calculated beforehand in the DFT code, with the same PAW files. A threshold shift is the vacuum step of a blank, which is the same stack with a layer of HfO₂, less this stack's.", "check_against_measurements": "This method missed its check: for six elements, differences between mean shifts were 0.32 V off, where 0.25 was allowed and predicting no change gives 0.44. That supports a large change's direction, and not its size. The other quantities are unchecked. No measured shift was compared for Nb.", "limits": "There is no silicon channel, gate metal or fixed charge, and the layer was put at the interface by hand. The potentials have no explicit long-range electrostatics. PET-MAD's energies favour large dipoles more than r²SCAN's do, so it probably exaggerates differences between layers. The slab's free faces can set its gap. The melt's height is fixed by an assumed volume for each oxide, which the added thickness mostly repeats.", "note": "This is one small glass. Its step scatters from glass to glass by 0.6 to 1.2 V, depending on the layer, so only the mean of many is a prediction. A state's shares are as the DFT code divides it among the atoms, and another division would give other shares.", "zero_of_the_shifts": "The blank only adds HfO₂ to HfO₂, which should shift nothing, yet its vacuum step lies 0.26 ± 0.05 V from that of the stack with no layer, for an unknown cause. So the zero of these shifts is unsure by about that much, and those from the blank were mostly more negative than the measured ones.", "threshold_shift_of_all_cells_V": {"mean": -0.548, "standard_error": 0.065, "cells": 128, "mean_from_the_stack_with_no_layer": -0.283}, "r2SCAN": {"vacuum_step_hafnia_less_silica_eV": -1.38, "slab_gap_eV": 3.393, "highest_filled_state_shares": {"O": 0.94, "Si": 0.0, "Hf": 0.02, "Nb": 0.0, "La": 0.04}, "lowest_empty_state_shares": {"O": 0.31, "Si": 0.0, "Hf": 0.06, "Nb": 0.61, "La": 0.01}, "threshold_shift_V": -0.265, "largest_force_left_eV_per_angstrom": 0.333, "dopants": {"La": {"effective_coordination_number": 5.6, "oxygen_bond_angstrom": 2.44, "share_of_its_oxygens_on_Si": 0.42, "share_of_its_oxygens_on_Hf": 0.38}, "Nb": {"effective_coordination_number": 4.7, "oxygen_bond_angstrom": 1.948, "share_of_its_oxygens_on_Si": 0.0, "share_of_its_oxygens_on_Hf": 0.56}}, "Si_O_Si_bridges": 46, "oxygens_on_one_Si": 5, "O_O_bonds": 0}, "structure_from_the_learned_potentials": {"cell_angstrom": [10.5, 10.5, 29.0], "elements": "O Si Si O O Si Si O O Si O O Si O O O O O Si O O O O O O O O O Si O O Si O O O Si Si O O O Si O O O Si O O Si O O Si Si Si O Si O O O O Si O O Si Si Si O Si Si O O O O O O Hf O Hf Hf O O O O Hf Hf O Hf O O O O O O Hf Hf O O Hf Hf O O Hf O O Hf Hf O O O O Hf Hf O O Hf O O Hf O O O O O Hf O O Hf O Hf O Hf O O O O Hf O O O Hf O O O O Hf O O Nb O La O O O O O La O O O Nb O La La O La O La", "tags": "0111010000010110100011110101010100000000111101111010001110010101110110011122112221212211122212112211221222211112112111221212121112222212112211211111111111111111111111", "positions_angstrom": [[0.079, 10.281, 7.4], [7.826, 5.434, 10.782], [5.115, 6.754, 10.001], [1.009, 3.534, 9.537], [1.404, 2.57, 7.197], [6.597, 3.083, 8.905], [5.028, 10.358, 6.765], [2.867, 2.865, 5.086], [10.083, 4.404, 7.42], [9.795, 4.608, 5.809], [2.537, 8.238, 8.169], [7.465, 4.268, 9.576], [1.362, 2.436, 5.575], [8.128, 7.13, 10.521], [5.233, 2.691, 12.286], [9.0, 10.304, 5.241], [6.138, 7.571, 9.004], [5.268, 10.115, 8.344], [1.043, 3.939, 7.996], [8.203, 4.44, 5.458], [8.566, 9.105, 8.772], [6.057, 5.843, 10.951], [0.362, 2.141, 11.729], [0.715, 8.833, 9.929], [4.459, 1.349, 6.461], [10.364, 9.944, 12.068], [0.972, 0.906, 5.185], [2.259, 8.781, 12.173], [0.024, 10.211, 5.763], [1.196, 4.662, 11.876], [4.045, 9.175, 6.232], [4.489, 2.38, 10.909], [6.815, 3.069, 7.241], [0.403, 8.743, 5.242], [2.076, 5.134, 7.602], [9.358, 0.05, 8.453], [3.682, 5.298, 7.824], [0.218, 3.483, 5.048], [10.279, 6.094, 5.359], [7.656, 1.917, 5.122], [3.7, 8.023, 12.443], [0.194, 7.225, 12.056], [9.509, 5.166, 10.652], [4.725, 0.753, 10.683], [0.621, 7.326, 5.982], [4.078, 5.68, 9.342], [7.756, 4.893, 12.344], [5.919, 0.26, 9.684], [6.756, 9.602, 10.502], [2.228, 7.192, 5.771], [0.789, 8.714, 11.555], [4.264, 2.882, 5.933], [7.805, 0.562, 5.987], [8.265, 0.832, 7.532], [9.792, 0.885, 11.48], [6.893, 1.546, 9.45], [5.063, 3.152, 9.576], [6.435, 10.212, 5.982], [4.238, 3.925, 7.19], [0.354, 5.875, 11.082], [4.31, 6.599, 7.07], [1.231, 6.394, 9.812], [3.308, 7.849, 6.78], [1.386, 3.221, 11.064], [1.16, 7.709, 8.838], [9.707, 0.78, 9.844], [7.058, 3.302, 5.67], [7.455, 8.32, 9.669], [3.532, 6.542, 13.108], [5.545, 3.432, 5.053], [0.199, 7.421, 7.566], [10.458, 2.197, 15.026], [9.693, 7.392, 20.356], [0.143, 9.479, 15.542], [4.226, 3.806, 22.426], [0.344, 3.809, 23.9], [5.398, 8.958, 19.639], [3.37, 3.854, 18.064], [5.641, 5.561, 21.943], [3.111, 5.556, 22.138], [2.786, 0.305, 23.949], [8.632, 5.308, 15.224], [6.889, 2.055, 23.526], [0.542, 5.804, 19.765], [8.363, 5.557, 22.138], [6.89, 9.055, 23.526], [7.283, 5.33, 18.039], [1.751, 0.094, 20.122], [7.673, 7.456, 16.633], [8.035, 7.305, 23.95], [5.594, 3.809, 23.898], [5.638, 2.059, 21.941], [10.261, 0.851, 16.371], [1.64, 9.054, 23.528], [3.917, 9.174, 18.294], [2.921, 4.054, 16.185], [1.64, 5.555, 23.529], [4.227, 7.306, 22.427], [1.434, 10.432, 17.518], [8.347, 0.524, 16.14], [1.64, 2.055, 23.526], [0.344, 0.309, 23.9], [4.659, 1.936, 18.128], [9.477, 3.806, 22.426], [9.476, 7.308, 22.426], [0.344, 7.311, 23.902], [0.389, 2.06, 21.943], [5.69, 5.995, 15.24], [9.69, 0.325, 20.289], [5.734, 5.584, 19.694], [8.367, 3.562, 18.662], [3.112, 9.055, 22.138], [2.155, 2.308, 18.859], [0.266, 9.133, 19.84], [8.036, 0.305, 23.949], [9.615, 5.648, 18.383], [6.698, 0.989, 17.057], [4.434, 3.841, 20.234], [2.785, 7.303, 23.951], [3.112, 2.058, 22.137], [6.988, 3.921, 20.104], [8.362, 9.057, 22.138], [3.078, 0.458, 18.671], [2.786, 3.805, 23.952], [9.911, 2.139, 18.079], [9.476, 0.307, 22.425], [4.633, 0.351, 20.262], [5.705, 2.239, 19.912], [6.948, 7.427, 19.507], [4.225, 0.307, 22.425], [5.594, 0.31, 23.899], [0.391, 5.561, 21.944], [8.362, 2.057, 22.136], [5.593, 7.309, 23.902], [1.356, 8.383, 16.868], [0.39, 9.059, 21.942], [4.532, 7.226, 20.296], [1.345, 7.654, 18.882], [6.891, 5.555, 23.528], [5.641, 9.059, 21.943], [4.747, 5.287, 18.035], [9.945, 3.75, 20.217], [8.036, 3.805, 23.951], [0.445, 1.902, 19.813], [6.722, 3.625, 14.597], [7.36, 1.692, 19.0], [7.033, 4.925, 16.021], [0.464, 6.862, 15.941], [2.249, 5.763, 15.019], [2.014, 4.95, 18.957], [2.996, 7.79, 15.96], [8.487, 1.265, 12.328], [7.194, 8.873, 14.194], [4.596, 8.991, 13.357], [5.477, 4.885, 13.068], [7.363, 3.112, 16.927], [9.574, 8.731, 18.14], [4.305, 7.807, 10.922], [8.428, 7.222, 18.305], [6.422, 9.732, 18.046], [9.107, 7.905, 14.712], [6.257, 0.177, 13.276], [5.566, 0.324, 15.538], [8.928, 3.278, 13.742], [2.904, 2.71, 11.107], [5.336, 8.453, 15.876]]}, "structure_after_r2SCAN": {"cell_angstrom": [10.5, 10.5, 29.0], "elements": "O Si Si O O Si Si O O Si O O Si O O O O O Si O O O O O O O O O Si O O Si O O O Si Si O O O Si O O O Si O O Si O O Si Si Si O Si O O O O Si O O Si Si Si O Si Si O O O O O O Hf O Hf Hf O O O O Hf Hf O Hf O O O O O O Hf Hf O O Hf Hf O O Hf O O Hf Hf O O O O Hf Hf O O Hf O O Hf O O O O O Hf O O Hf O Hf O Hf O O O O Hf O O O Hf O O O O Hf O O Nb O La O O O O O La O O O Nb O La La O La O La", "tags": "0111010000010110100011110101010100000000111101111010001110010101110110011122112221212211122212112211221222211112112111221212121112222212112211211111111111111111111111", "positions_angstrom": [[0.079, 10.281, 7.4], [7.806, 5.438, 10.821], [5.145, 6.74, 10.005], [1.045, 3.581, 9.544], [1.404, 2.57, 7.197], [6.637, 3.131, 8.901], [5.028, 10.358, 6.765], [2.867, 2.865, 5.086], [10.083, 4.404, 7.42], [9.795, 4.608, 5.809], [2.537, 8.238, 8.169], [7.508, 4.329, 9.532], [1.362, 2.436, 5.575], [8.091, 7.177, 10.628], [5.339, 2.756, 12.253], [9.0, 10.304, 5.241], [6.181, 7.555, 9.008], [5.268, 10.115, 8.344], [1.043, 3.939, 7.996], [8.203, 4.44, 5.458], [8.585, 9.118, 8.824], [6.047, 5.828, 10.988], [0.482, 2.193, 11.693], [0.757, 8.908, 9.864], [4.459, 1.349, 6.461], [10.459, 10.037, 11.995], [0.972, 0.906, 5.185], [2.365, 8.926, 12.107], [0.024, 10.211, 5.763], [1.222, 4.767, 11.876], [4.045, 9.175, 6.232], [4.547, 2.493, 10.894], [6.815, 3.069, 7.241], [0.403, 8.743, 5.242], [2.076, 5.134, 7.602], [9.358, 0.05, 8.453], [3.682, 5.298, 7.824], [0.218, 3.483, 5.048], [10.279, 6.094, 5.359], [7.656, 1.917, 5.122], [3.803, 8.136, 12.375], [0.286, 7.361, 12.027], [9.518, 5.262, 10.687], [4.729, 0.854, 10.641], [0.621, 7.326, 5.982], [4.087, 5.688, 9.335], [7.744, 4.747, 12.3], [5.912, 0.31, 9.651], [6.741, 9.659, 10.483], [2.228, 7.192, 5.771], [0.913, 8.816, 11.468], [4.264, 2.882, 5.933], [7.805, 0.562, 5.987], [8.265, 0.832, 7.532], [9.89, 0.994, 11.403], [6.913, 1.582, 9.446], [5.107, 3.222, 9.545], [6.435, 10.212, 5.982], [4.238, 3.925, 7.19], [0.366, 5.968, 11.09], [4.31, 6.599, 7.07], [1.246, 6.444, 9.809], [3.308, 7.849, 6.78], [1.459, 3.331, 11.073], [1.163, 7.73, 8.82], [9.769, 0.85, 9.786], [7.058, 3.302, 5.67], [7.454, 8.337, 9.713], [3.561, 6.671, 13.056], [5.545, 3.432, 5.053], [0.199, 7.421, 7.566], [11.374, 3.051, 14.631], [10.769, 7.925, 19.783], [0.933, 10.184, 14.934], [5.342, 4.392, 21.852], [1.46, 4.394, 23.326], [6.516, 9.56, 19.09], [4.458, 4.417, 17.373], [6.758, 6.146, 21.369], [4.228, 6.141, 21.564], [3.902, 0.89, 23.374], [9.21, 5.747, 14.668], [8.006, 2.64, 22.952], [1.661, 6.401, 19.129], [9.479, 6.142, 21.564], [8.007, 9.64, 22.952], [8.429, 5.879, 17.678], [2.802, 0.627, 19.349], [8.44, 7.96, 16.233], [9.151, 7.89, 23.376], [6.711, 4.394, 23.324], [6.755, 2.644, 21.366], [11.233, 1.544, 15.79], [2.757, 9.639, 22.954], [5.035, 9.699, 17.724], [4.006, 4.556, 15.48], [2.756, 6.14, 22.954], [5.343, 7.892, 21.853], [2.592, 11.066, 16.679], [9.259, 1.296, 15.383], [2.756, 2.641, 22.952], [1.461, 0.894, 23.325], [5.76, 2.536, 17.496], [10.594, 4.391, 21.852], [10.593, 7.893, 21.852], [1.46, 7.896, 23.328], [1.506, 2.645, 21.368], [6.467, 6.552, 14.796], [10.787, 0.931, 19.752], [6.866, 6.133, 19.175], [9.46, 4.064, 18.19], [4.229, 9.64, 21.564], [3.312, 2.89, 18.267], [1.276, 9.703, 19.299], [9.152, 0.89, 23.375], [10.75, 6.233, 17.787], [7.611, 1.555, 16.493], [5.49, 4.457, 19.646], [3.901, 7.888, 23.376], [4.228, 2.643, 21.563], [8.051, 4.448, 19.631], [9.478, 9.642, 21.564], [4.156, 0.996, 17.906], [3.902, 4.39, 23.378], [11.023, 2.628, 17.578], [10.592, 0.892, 21.851], [5.684, 0.94, 19.676], [6.729, 2.815, 19.34], [8.072, 8.002, 19.01], [5.342, 0.892, 21.851], [6.71, 0.896, 23.325], [1.508, 6.146, 21.37], [9.479, 2.642, 21.562], [6.71, 7.895, 23.327], [2.01, 8.999, 16.251], [1.507, 9.645, 21.368], [5.644, 7.778, 19.711], [2.342, 8.263, 18.298], [8.007, 6.14, 22.954], [6.757, 9.644, 21.369], [6.012, 5.705, 17.377], [11.107, 4.332, 19.639], [9.152, 4.39, 23.376], [1.608, 2.461, 19.252], [7.004, 3.992, 14.772], [8.378, 2.28, 18.436], [7.747, 5.526, 15.745], [0.786, 7.584, 15.554], [2.231, 5.915, 14.867], [3.024, 5.578, 18.04], [3.477, 7.983, 15.53], [8.596, 1.391, 12.236], [7.53, 9.3, 13.858], [4.788, 9.13, 13.174], [5.519, 4.94, 13.277], [8.694, 3.704, 16.398], [10.573, 9.387, 17.602], [4.332, 7.85, 10.846], [9.487, 7.767, 17.733], [7.57, 10.394, 17.614], [9.601, 8.764, 14.243], [6.381, 0.501, 12.925], [6.237, 0.813, 15.249], [9.189, 3.45, 13.721], [2.987, 2.869, 11.13], [5.805, 8.721, 15.455]]}, "run_times": ["melt and quench of 2 cells with the learned potential PET-MAD, 64 runs (166 atoms): 2,450 to 6,468 s each on 4 vCPUs (AMD EPYC, Intel Xeon).", "r²SCAN relaxation, 128 runs (166 atoms): 124 to 1,191 s each on 16 vCPUs (AMD EPYC, Intel Xeon).", "HSE06 single point, 4 runs (166 atoms): 526 to 824 s each on 16 vCPUs (AMD EPYC, Intel Xeon)."]}